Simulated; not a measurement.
{"formula": "KCuZrS3", "space_group": "Cmcm", "property": "Seebeck coefficient against doping and temperature", "of": {"carriers": "holes"}, "method": {"name": "Boltzmann equation at a constant relaxation time, on r²SCAN's bands with spin–orbit coupling", "program": "The DFT code and BoltzTraP2 26.3.1", "known_error": "In our tests on 18 doped crystals with gaps under 1 eV in r²SCAN, it missed 76 measured coefficients by 24 μV/K in the median, and nine in ten by under 100. Our checks add no k-points between the lines that a note describes, so a value can occasionally be off by several times what they show, above all where many bands cross near an edge, as in a supercell."}, "notes": ["Each mass is that of one parabolic band with as many holes and the same conductivity or Seebeck coefficient. Those are of the holes alone, and count the undoped crystal's own among them.", "While one sign of carrier conducts, the coefficient depends on how the relaxation time changes with energy, and not on its length. The second set of values has scattering in proportion to the density of states, which in doped crystals missed measurements by more, nearly always falling short, and sometimes had the wrong sign.", "The highest power factor is sought among the dopings of 10¹⁷ to 10²¹ per cm³ that give the coefficient the carriers' own sign, and leave the Fermi level within 0.5 eV of the gap.", "Doping only moves the Fermi level in the static crystal's bands, which is crude at 10²¹ per cm³. Phonon drag and polarons are left out, and whether the crystal can be so doped or so heated isn't calculated.", "The remaining notes are on the crystal's structure and ground state.", "r²SCAN puts Cu's and Ag's filled d levels too high, so such a compound's gap is typically 0.6 to 1.1 eV too narrow, and can close."], "caution": "Some of these results are doubtful; see the notes after them.", "structure": {"cell": {"a": 3.753, "b": 14.108, "c": 9.807}, "sites": [["K", "4c", 0, 0.2557, 0.25], ["Cu", "4c", 0, 0.5342, 0.25], ["Zr", "4a", 0, 0, 0], ["S", "4c", 0, 0.9368, 0.25], ["S", "8f", 0, 0.379, 0.5544]], "relaxed_in": "r²SCAN", "starting_structure": "a calculated one from the Materials Project"}, "values": {"net_doping_per_cm3": [1e+18, 1e+19, 1e+20, 1e+21], "seebeck_coefficient_microvolt_per_K": {"300 K": [529, 332, 144, 24], "600 K": [596, 402, 207, 55], "900 K": [180, 421, 249, 85]}, "seebeck_coefficient_with_scattering_by_density_of_states_microvolt_per_K": {"300 K": [487, 293, 123, 3], "600 K": [570, 374, 182, 13], "900 K": [364, 402, 216, 31]}, "seebeck_coefficient_by_axis_microvolt_per_K": {"a": {"300 K": [529, 332, 144, 20], "600 K": [593, 400, 205, 45], "900 K": [87, 408, 243, 72]}, "b": {"300 K": [458, 260, 70, 28], "600 K": [521, 329, 137, null], "900 K": [106, 395, 248, null]}, "c": {"300 K": [532, 334, 147, 35], "600 K": [606, 408, 214, 77], "900 K": [542, 455, 264, 108]}}, "conductivity_over_relaxation_time_1e18_per_ohm_m_s": {"300 K": [0.041, 0.41, 3.9, 26], "600 K": [0.036, 0.36, 3.5, 25], "900 K": [0.096, 0.34, 3.1, 24]}, "conductivity_over_relaxation_time_by_axis_1e18_per_ohm_m_s": {"a": {"300 K": [0.089, 0.89, 8.5, 54], "600 K": [0.079, 0.79, 7.6, 51], "900 K": [0.23, 0.72, 6.7, 47]}, "b": {"300 K": [0.0013, 0.013, 0.077, 0.13], "600 K": [0.00067, 0.0064, 0.049, null], "900 K": [0.0015, 0.0047, 0.039, null]}, "c": {"300 K": [0.032, 0.32, 3.1, 24], "600 K": [0.029, 0.29, 2.9, 24], "900 K": [0.058, 0.28, 2.7, 24]}}, "undoped_seebeck_coefficient_microvolt_per_K": {"600 K": null, "900 K": 3}, "undoped_seebeck_coefficient_with_scattering_by_density_of_states_microvolt_per_K": {"600 K": 447, "900 K": 260}, "undoped_seebeck_coefficient_by_axis_microvolt_per_K": {"a": {"600 K": -88, "900 K": -99}, "b": {"600 K": -152, "900 K": -64}, "c": {"600 K": 718, "900 K": 524}}, "undoped_conductivity_over_relaxation_time_1e18_per_ohm_m_s": {"600 K": 0.0035, "900 K": 0.088}, "undoped_conductivity_over_relaxation_time_by_axis_1e18_per_ohm_m_s": {"a": {"600 K": 0.0088, "900 K": 0.22}, "b": {"600 K": 8.3e-05, "900 K": 0.0015}, "c": {"600 K": 0.0017, "900 K": 0.043}}, "undoped_carriers_of_each_sign_per_cm3": {"600 K": 5.4e+16, "900 K": 1.5e+18}, "fermi_level_below_the_valence_band_top_eV": {"300 K": [-0.09, -0.03, 0.04, 0.29], "600 K": [-0.24, -0.12, 0.01, 0.27], "900 K": [-0.36, -0.23, -0.04, 0.25]}, "conductivity_mass_in_electron_masses": {"300 K": [0.69, 0.69, 0.73, 1.1], "600 K": [0.78, 0.78, 0.81, 1.1], "900 K": [0.87, 0.87, 0.9, 1.2]}, "seebeck_mass_in_electron_masses": {"300 K": [1.3, 1.3, 1.2, 0.81], "600 K": [1.1, 1.1, 1.1, 0.94], "900 K": [1.1, 1.1, 1.0, 0.99]}, "highest_power_factor_over_relaxation_time_1e10_W_per_m_K2_s": {"300 K": 8.2, "600 K": 16, "900 K": 23}, "doping_at_that_power_factor_per_cm3": {"300 K": 8e+19, "600 K": 2e+20, "900 K": 3e+20}, "seebeck_coefficient_at_that_power_factor_microvolt_per_K": {"300 K": 162, "600 K": 169, "900 K": 171}, "gap_of_these_bands_eV": 0.85}, "ground_state": {"method": "r²SCAN", "program": "dft", "energy_above_hull_meV_per_atom": 0, "magnetic_order": "none"}, "notes_on_the_results": {"notes": ["The undoped crystal's own electrons and holes change the coefficient by 10 μV/K or more up to 10¹⁹ per cm³ at 900 K, and the second set's often at heavier doping and lower temperature too. Those values hang on the gap, and on giving electrons and holes the same relaxation time. r²SCAN usually makes a gap too narrow. HSE06 gives these bands a gap of 1.49 eV.", "The bands have a gap of 0.85 eV, against a gap of 0.85 eV without spin–orbit coupling.", "Within 0.3 eV of their top, the valence bands have maxima at Γ (one valley).", "The sums count the calculated bands' states within 1.2 eV of the band edges, with BoltzTraP2's limit on the Fermi function's argument (fd._FD_XMAX) set to 60. For the second set, our script finds the mean squared velocity at each energy in bins of 0.005 meV, on up to eight randomly shifted k-meshes.", "BoltzTraP2 interpolated the bands from 467 k-points that symmetry leaves distinct, and misses further points near the edges by about 1 meV. The crystal's lattice planes lie up to 9.8 Å apart, so each k-point near a band edge was put on a line of 12 across the zone, at right angles to those planes. As a check, the sums were repeated with lines of half as many, and with a Fourier series that is smoother from one line to the next, each time with other random shifts. That changes the given tables of Seebeck coefficients and conductivities by 5% or less, with a coefficient's size taken as at least 86 μV/K and at most 500. Any that it changes by over 5%, or doesn't give, is null, as is an axis's coefficient wherever its conductivity is. So is any mass or power factor that rests on one, or itself changes by over 10%, or whose best doping isn't settled.", "The undoped values hang on the gap, and the coefficient above all on the assumption that electrons and holes have the same relaxation time. At 600 K they hold only for a perfect crystal, since a real one's defects can outnumber so few carriers. At 300 K so few carriers cross the gap that they aren't given.", "The values without an axis are for grains of all orientations side by side. It can conduct under 5% as well along b as it does at best, so the coefficient there is of little use, and a few carriers of the other sign can set it."]}, "run_times": {"this_property": ["r²SCAN+SOC single point with band energies, 3 runs (12 atoms, 80 k-points): from 23 s (bands at 34 k-points) to 55 s (bands at 202 k-points) on 16 vCPUs (AMD EPYC), summing to 1.9 min.", "r²SCAN+SOC single point with band energies (12 atoms, 80 k-points, bands at 169 k-points): 2.4 min on 16 vCPUs (Intel Xeon).", "BoltzTraP2, band interpolation and Boltzmann transport, 3 runs (12 atoms, 10 bands): from 9 s (467 irreducible k-points) to 10 s (350 irreducible k-points) on 4 vCPUs (AMD EPYC), summing to 28 s.", "BoltzTraP2, band interpolation and search for valleys (12 atoms, 10 bands, 304 irreducible k-points): 3 s on 4 vCPUs (AMD EPYC).", "Together these used 69 vCPU-minutes."]}}